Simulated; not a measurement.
{"formula": "Rb3ZrF7", "space_group": "Cm", "property": "band gap", "method": {"name": "HSE06, without phonons or spin–orbit coupling, but for the values that name the coupling", "program": "dft"}, "notes": ["Coordinates of k are in the reciprocal axes of the conventional cell."], "caution": "The crystal's structure or ground state is in some doubt; see the notes after the results.", "structure": {"cell": {"a": 8.811, "b": 8.449, "c": 7.125, "beta": 124.28}, "sites": [["Rb", "2a", 0, 0, 0], ["Rb", "4b", 0.0044, 0.2636, 0.5062], ["Zr", "2a", 0.4548, 0, 0.9722], ["F", "2a", 0.1668, 0, 0.7643], ["F", "2a", 0.3706, 0, 0.192], ["F", "2a", 0.632, 0, 0.8669], ["F", "4b", 0.1325, 0.3351, 0.2128], ["F", "4b", 0.3792, 0.2067, 0.7813]], "relaxed_in": "r²SCAN", "starting_structure": "a calculated one from the Alexandria database"}, "values": {"band_gap_eV": 8.12, "gap_type": "direct", "valence_top_at": "Γ", "conduction_bottom_at": "Γ", "least_direct_gap_eV": 8.12, "band_gap_with_spin_orbit_eV": 8.12}, "ground_state": {"method": "r²SCAN", "program": "dft", "energy_above_hull_meV_per_atom": 0, "band_gap_eV": 6.81, "magnetic_order": "none"}, "notes_on_the_results": {"notes": ["The valence bands are as high at the zone-boundary point k = (0, 0, 0.5), to within 0.01 eV.", "Spin–orbit coupling doesn't change the gap in r²SCAN on this structure, and so is taken not to change HSE06's.", "The remaining notes are on the crystal's structure and ground state.", "Learned potentials relaxed some other structures of this formula and put them higher, and DFT didn't calculate them, so one may still be lower."], "on_the_method": {"known_error": "In our tests on 19 halides to which it gave over 6 eV, HSE06 was 2 eV narrower than the measured gap on average."}}, "run_times": {"this_property": ["HSE06 single point with band energies (11 atoms, 3×3×3 k-mesh, bands at 6 k-points): 10 s on 16 vCPUs (AMD EPYC).", "r²SCAN+SOC single point with band energies (11 atoms, 45 k-points, with a search for the band edges over many further k-points): 16 s on 16 vCPUs (AMD EPYC).", "Together these used 6.9 vCPU-minutes.", "Of these, the runs added for a study of the band edges with spin–orbit coupling (methods run: r²SCAN+SOC) used 4.3 vCPU-minutes.", "A calculation may also rest on runs that weren't added for it."]}}